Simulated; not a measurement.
{"material": "Cr₃Ge on GaN(000-1)", "family": "contacts to nitride semiconductors", "design": {"semiconductor": "GaN", "face": "(000-1)", "contact": "Cr3Ge"}, "name": "Cr₃Ge on GaN(000-1)", "semiconductor": "GaN", "semiconductor_face": "(000-1)", "contact": "Cr3Ge", "contact_structure": "A15", "contact_space_group": "Pm-3n", "spin": "none, so any magnetic order is left out", "terminating_element": null, "segregated_element": null, "method": "Periodic cells of alternating semiconductor and contact, each with two interfaces and its own orientation of the contact, which takes the strain. The learned potential PET-MAD chose each cell's endings and arrangement. Our DFT code then relaxed all but the semiconductor's middle in r²SCAN (PAW, 480 eV). A barrier joins r²SCAN's Fermi level to the bulk's HSE06 band edges through the electrostatic potential in that middle, with spin–orbit coupling in the valence edge. It is the named face's, and the interface energy is the mean of that face's and the opposite one's. The interface energy is against the bulk semiconductor and the strained contact, whose strain energy is the learned potential's, at the chemical potentials given, which are in the middle of any range that is left free, and against the pure element for any added atoms. That with no reservoir has each cell at the potentials that favour it least, of those that the two crystals allow. A relaxation has settled once its forces are under 0.12 eV/Å and the next step promises under 0.03 eV, or once they are under 0.35 eV/Å and two steps have gained under 0.03 eV.", "check_against_measurements": {"summary": "This method failed its comparison with measurements on such contacts. Against published electron barriers of 13 contacts on GaN and AlN, it was 1.16 eV off (root mean square), though studies of n-type and p-type layers differ by more than that among themselves. Within one study, the difference between two contacts was 1.00 eV off, which is worse than the 0.42 eV of predicting none. AlGaN₂, BN, most compounds and interface energies are unchecked. That comparison came before the search was made to favour stoichiometric faces, and a rerun of most of its cases was still worse than predicting none. The calculated gaps of GaN and AlN are 3.15 and 5.61 eV, against a measured 3.43 (Liu et al., MRS Proceedings) and 6.02 (Physical Review B 82, 075208, 2010). So these values are this method's, and aren't known to be a real contact's.", "properties": {}}, "notes": ["with one cell, the barrier is that of the arrangement found, and another search could give a different one", "on this polar face the barrier is rough, as the potential's slope in the semiconductor's middle is followed in a straight line to the face", "every interface is clean and at 0 K; the search lets the outer 3 to 4 Å of each crystal mix, which for a reactive metal can take up most or all of the contact, as that may be only 11 Å thick", "the search is short and can miss the lowest arrangement, and the barriers have no image lowering or band bending", "the k-mesh is shifted to leave out the zone's centre, so states at a band's very edge aren't sampled; a negative barrier means that the Fermi level lies in the band, and its size is rough", "VASP supplied the band edges' small steps from the k-mesh to the true extrema, and the spin–orbit shift", "in choosing the cells, any more or less N than a stoichiometric face has was priced at whichever end of the semiconductor's range of chemical potentials favours it least", "the search could add or remove outer atoms, so the element that meets the contact needn't be the one that usually ends this face"], "electron_barrier_eV": 0.76, "hole_barrier_eV": 2.4, "hse06_band_gap_eV": 3.15, "interface_energy_J_per_m2": 2.94, "interface_energy_with_no_reservoir_J_per_m2": 2.99, "values_are": "means over the cells", "cells_without_a_result": 0, "barrier_standard_error_eV": 0.27, "barrier_standard_error_is": "from the 0.27 eV by which such a contact's cells usually scatter", "chemical_potentials_against_the_elements_eV": {"Ga": -0.65, "N": -0.65, "Cr": -0.07, "Ge": -0.22}, "cells": [{"contact_face": "(111)", "contact_strains_percent": [-0.8, -0.8], "area_angstrom2": 35.2, "formula": "Cr27Ga36Ge10N36", "electron_barrier_eV": 0.76, "hole_barrier_eV": 2.4, "interface_energy_J_per_m2": 2.94, "rough_electron_barrier_at_the_opposite_face_eV": 0.7, "depth_of_the_deepest_atom_whose_bonding_differs_from_the_bulks_angstrom": 5.1, "k_mesh": [6, 6, 1], "largest_force_eV_per_angstrom": 0.061, "relaxation_settled": true, "thickest_mixed_layer_angstrom": 0.0, "contact_atoms": 37, "contact_atoms_over_3.6_angstrom_from_the_semiconductors": 27, "structure_from_the_learned_potential": {"lattice_angstrom": [[6.377, 0.0, 0.0], [3.188, 5.523, 0.0], [1.337, 1.882, 37.024]], "species": ["Cr", "Cr", "Cr", "Ge", "Cr", "Cr", "Cr", "Ge", "N", "N", "Ga", "Ga", "Ga", "Ga", "N", "N", "N", "Ga", "N", "Ga", "Ga", "Ga", "N", "N", "Ga", "Ga", "Ga", "Ga", "N", "N", "N", "N", "Ga", "Ga", "Ga", "Ga", "N", "N", "N", "N", "Ga", "Ga", "Ga", "Ga", "N", "N", "N", "N", "Ga", "Ga", "Ga", "Ga", "N", "N", "N", "N", "Ga", "Ga", "Ga", "Ga", "N", "N", "N", "N", "Ga", "Ga", "Ga", "Ga", "N", "N", "N", "N", "Ga", "Ga", "Ga", "Ga", "N", "N", "N", "N", "Ge", "Cr", "Cr", "Cr", "Ge", "Cr", "Cr", "Cr", "Ge", "Cr", "Cr", "Cr", "Ge", "Cr", "Cr", "Cr", "Ge", "Cr", "Cr", "Cr", "Ge", "Cr", "Cr", "Cr", "Ge", "Cr", "Cr", "Cr", "Ge"], "cartesian_positions_angstrom": [[2.703, 0.476, -15.052], [8.234, 4.497, -15.034], [5.807, 3.134, -14.96], [6.681, 0.788, -14.291], [1.865, 2.694, -13.82], [4.462, 1.749, -13.449], [3.758, 3.794, -13.297], [6.6, 4.563, -13.198], [5.013, 1.478, -11.413], [3.576, 4.189, -11.377], [1.829, 3.213, -11.295], [3.414, 0.382, -11.15], [0.203, 0.494, -10.824], [5.024, 3.226, -10.569], [1.946, 1.424, -10.49], [6.769, 4.14, -10.257], [6.358, 0.384, -8.864], [1.731, 1.317, -8.517], [4.781, 3.119, -8.446], [6.573, 4.008, -8.34], [3.3, 4.262, -7.776], [4.831, 1.248, -8.171], [3.233, 0.302, -7.614], [1.672, 3.013, -7.568], [0.064, -0.084, -5.638], [1.586, 2.763, -5.603], [3.174, 0.088, -5.608], [4.792, 2.762, -5.213], [4.823, 0.894, -4.93], [6.383, 3.74, -4.968], [1.583, 0.94, -4.914], [3.166, 3.618, -4.823], [4.783, 0.92, -2.917], [6.377, 3.682, -2.917], [1.594, 0.92, -2.917], [3.188, 3.682, -2.917], [0.0, 0.0, -2.277], [1.594, 2.761, -2.277], [3.188, 0.0, -2.277], [4.783, 2.761, -2.277], [0.0, 0.0, -0.32], [1.594, 2.761, -0.32], [3.188, 0.0, -0.32], [4.783, 2.761, -0.32], [4.783, 0.92, 0.32], [6.377, 3.682, 0.32], [1.594, 0.92, 0.32], [3.188, 3.682, 0.32], [4.783, 0.92, 2.277], [6.377, 3.682, 2.277], [1.594, 0.92, 2.277], [3.188, 3.682, 2.277], [0.0, 0.0, 2.917], [1.594, 2.761, 2.917], [3.188, 0.0, 2.917], [4.783, 2.761, 2.917], [-0.001, 0.006, 4.864], [1.595, 2.764, 4.862], [3.193, 0.002, 4.865], [4.782, 2.762, 4.864], [4.783, 0.923, 5.525], [6.376, 3.681, 5.507], [1.597, 0.922, 5.506], [3.187, 3.687, 5.507], [1.604, 0.92, 7.444], [3.188, 3.696, 7.445], [6.37, 3.679, 7.446], [4.783, 0.926, 7.476], [1.595, 2.763, 8.09], [0.015, 0.009, 8.109], [6.372, 5.51, 8.108], [4.77, 2.778, 8.113], [1.601, 2.761, 10.02], [0.06, 0.019, 10.053], [6.36, 5.467, 10.051], [4.741, 2.816, 10.059], [4.781, 0.927, 10.547], [6.371, 3.631, 10.729], [1.648, 0.936, 10.735], [3.146, 3.728, 10.738], [4.776, 0.923, 12.394], [6.722, 3.196, 12.603], [1.862, 1.408, 12.624], [2.59, 3.699, 12.622], [4.79, 4.586, 13.497], [6.427, 0.977, 14.095], [3.903, 2.299, 14.113], [7.21, 4.997, 14.118], [1.594, 2.758, 14.839], [5.563, 3.197, 15.418], [3.183, 4.617, 15.42], [2.409, 0.451, 15.425], [4.786, 0.916, 16.057], [3.195, 2.751, 16.763], [7.173, 4.142, 16.764], [0.79, 1.371, 16.764], [4.784, 4.599, 17.399], [8.765, 5.062, 18.065], [3.2, 0.919, 18.062], [5.572, 2.292, 18.069], [1.598, 2.742, 18.726], [6.383, 4.59, 19.371], [0.786, 0.447, 19.375], [3.991, 3.217, 19.386], [4.783, 0.914, 20.055], [2.43, 1.396, 20.733], [6.397, 2.771, 20.705], [2.348, 4.133, 20.713], [4.817, 4.608, 21.32]]}, "structure_relaxed_in_r2scan": {"lattice_angstrom": [[6.377, 0.0, 0.0], [3.188, 5.523, 0.0], [1.516, 1.999, 37.019]], "species": ["Cr", "Cr", "Cr", "Ge", "Cr", "Cr", "Cr", "Ge", "N", "N", "Ga", "Ga", "Ga", "Ga", "N", "N", "N", "Ga", "N", "Ga", "Ga", "Ga", "N", "N", "Ga", "Ga", "Ga", "Ga", "N", "N", "N", "N", "Ga", "Ga", "Ga", "Ga", "N", "N", "N", "N", "Ga", "Ga", "Ga", "Ga", "N", "N", "N", "N", "Ga", "Ga", "Ga", "Ga", "N", "N", "N", "N", "Ga", "Ga", "Ga", "Ga", "N", "N", "N", "N", "Ga", "Ga", "Ga", "Ga", "N", "N", "N", "N", "Ga", "Ga", "Ga", "Ga", "N", "N", "N", "N", "Ge", "Cr", "Cr", "Cr", "Ge", "Cr", "Cr", "Cr", "Ge", "Cr", "Cr", "Cr", "Ge", "Cr", "Cr", "Cr", "Ge", "Cr", "Cr", "Cr", "Ge", "Cr", "Cr", "Cr", "Ge", "Cr", "Cr", "Cr", "Ge"], "cartesian_positions_angstrom": [[2.541, 0.36, -15.002], [8.077, 4.388, -14.984], [5.61, 3.061, -14.941], [6.522, 0.688, -14.28], [1.761, 2.555, -13.768], [4.318, 1.596, -13.481], [3.574, 3.679, -13.28], [6.475, 4.476, -13.145], [5.038, 1.266, -11.43], [3.544, 4.062, -11.354], [1.848, 3.013, -11.251], [3.439, 0.212, -11.048], [0.23, 0.349, -10.744], [5.193, 3.133, -11.133], [1.985, 1.266, -10.395], [6.704, 3.918, -10.159], [6.386, 0.232, -8.811], [1.769, 1.184, -8.444], [4.851, 2.942, -7.545], [6.498, 3.83, -8.225], [3.236, 4.138, -7.673], [4.904, 1.056, -7.926], [3.23, 0.158, -7.562], [1.681, 2.897, -7.518], [-0.015, -0.056, -5.558], [1.596, 2.752, -5.532], [3.173, 0.05, -5.547], [4.816, 2.797, -5.485], [4.783, 0.941, -4.887], [6.401, 3.725, -4.9], [1.571, 0.918, -4.888], [3.192, 3.62, -4.82], [4.783, 0.92, -2.917], [6.377, 3.682, -2.917], [1.594, 0.92, -2.917], [3.188, 3.682, -2.917], [0.0, 0.0, -2.277], [1.594, 2.761, -2.277], [3.188, 0.0, -2.277], [4.783, 2.761, -2.277], [0.0, 0.0, -0.32], [1.594, 2.761, -0.32], [3.188, 0.0, -0.32], [4.783, 2.761, -0.32], [4.783, 0.92, 0.32], [6.377, 3.682, 0.32], [1.594, 0.92, 0.32], [3.188, 3.682, 0.32], [4.783, 0.92, 2.277], [6.377, 3.682, 2.277], [1.594, 0.92, 2.277], [3.188, 3.682, 2.277], [0.0, 0.0, 2.917], [1.594, 2.761, 2.917], [3.188, 0.0, 2.917], [4.783, 2.761, 2.917], [0.002, 0.005, 4.871], [1.596, 2.763, 4.868], [3.194, -0.0, 4.87], [4.782, 2.76, 4.87], [4.785, 0.922, 5.522], [6.377, 3.68, 5.502], [1.6, 0.921, 5.502], [3.189, 3.687, 5.502], [1.605, 0.92, 7.452], [3.182, 3.692, 7.453], [6.37, 3.671, 7.453], [4.781, 0.92, 7.484], [1.594, 2.761, 8.083], [0.017, 0.008, 8.102], [6.373, 5.502, 8.102], [4.766, 2.773, 8.103], [1.597, 2.762, 10.047], [0.067, 0.027, 10.06], [6.365, 5.452, 10.059], [4.728, 2.807, 10.062], [4.782, 0.92, 10.547], [6.355, 3.614, 10.731], [1.665, 0.934, 10.728], [3.144, 3.738, 10.732], [4.774, 0.916, 12.409], [6.702, 3.183, 12.619], [1.861, 1.445, 12.622], [2.599, 3.668, 12.627], [4.793, 4.609, 13.506], [6.406, 1.026, 14.138], [3.899, 2.278, 14.13], [7.28, 4.98, 14.136], [1.611, 2.751, 14.854], [5.585, 3.217, 15.419], [3.205, 4.621, 15.427], [2.422, 0.448, 15.433], [4.796, 0.924, 16.087], [3.198, 2.761, 16.799], [7.198, 4.137, 16.79], [0.814, 1.359, 16.784], [4.807, 4.599, 17.414], [8.782, 5.062, 18.092], [3.212, 0.926, 18.077], [5.585, 2.302, 18.092], [1.615, 2.737, 18.764], [6.404, 4.582, 19.408], [0.797, 0.444, 19.418], [4.008, 3.228, 19.399], [4.795, 0.926, 20.082], [2.435, 1.378, 20.768], [6.42, 2.761, 20.734], [2.338, 4.146, 20.725], [4.817, 4.592, 21.336]]}}], "notes_on_the_results": {"notes": ["the search could add or remove atoms at the chemical potentials given, as if from a reservoir, and the interface energy includes what that gained; had the two crystals been their only source, with pure elements left over, the same cells would give 2.99 J/m², or less if those elements reacted in turn"]}, "run_times": ["structure search with the learned potential PET-MAD (109 atoms): 929 s on 16 vCPUs (AMD EPYC).", "r²SCAN relaxation in our DFT code (109 atoms): 257 s on 16 vCPUs (AMD EPYC).", "r²SCAN single point in our DFT code (109 atoms): 680 s on 16 vCPUs (AMD EPYC)."]}